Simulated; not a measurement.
{"step": "MoI4* → MoI3* + I*", "covered_by": "I*, 7 in the cell, or 5.6 a nm²", "face": "tetragonal MoSi₂(112)", "about": "Part of a network of reactions for the thermal atomic layer deposition of MoSi2 on itself. The slab was cut from the crystal at rev-vdW-DF2's lattice (a = 3.215, c = 7.867 Å), and is 8.3 Å thick, with its lowest 57% of atoms held and Si outermost. In rev-vdW-DF2 it had the lowest surface energy of 19 endings of 9 low-index faces that aren't polar, each in its smallest cell, at chemical potentials midway between those of the film's equilibria with its two neighbouring solids. In rev-vdW-DF2's tests of this slab with Cl, CO and an adatom, a finer k-mesh than the energies' moved an energy of adsorption by up to 0.02 eV (1.8%), a wider cell (where the site was the same) by 0.03 eV (2.3%), and more held layers by 0.09 eV (7.4%), where the percentages are of those energies' mean size. Its outer atoms shift off their symmetric places, in patterns that lie within 0.02 eV a cell of one another. The film is taken to be this form of the crystal, though it may grow in another, or be amorphous.", "method": "Plane-wave PAW DFT in our DFT code. rev-vdW-DF2 made the structures and vibrations, from starts that learned potentials proposed, and r²SCAN+rVV10, optB88-vdW and RPBE are single points on those structures. optB88-vdW is close kin to rev-vdW-DF2, so their agreement shows little. RPBE has no dispersion, so it binds large fragments too weakly, to the slab and to each other. A star marks what is adsorbed. Energies are electronic, with no zero-point energy unless they say so. PET-MAD ran with D3 dispersion. The slab is Mo24Si60, with its lowest 48 atoms held, in a cell of 1.24 nm² by 30 Å, with a dipole correction. Its k-mesh is 2×2 shifted for structures and 3×3 for energies, which are extrapolated from a Gaussian smearing of 0.2 eV. Each energy had a search for lower electronic states. rev-vdW-DF2's also tested for a magnet, and the other methods have spin only where it found one. In a bond or a structure the slab's atoms are marked (s) and the layer's (l), and z is from the slab's highest atom under the layer alone. Atoms count as bonded within 1.22 times the sum of their covalent radii plus 0.1 Å, and hollows of different stacking aren't told apart. Wavenumbers are with the slab held still, so by the reduced mass the stretch of a bond to one of its atoms is too low, by up to about half where that atom is much the lighter. The layer is held still too, so the stretch of a heavy atom's bond to one of its light atoms can be several times too low. The layer's copies are spectators, and whatever the equation names is added to them. Every structure has that same count, which stay whole on the slab but are arranged anew, and its energy is taken against the layer alone, as its own search arranged it, which needn't be the lowest way. What is added can squeeze the spectators into the rest of a small cell, which can cost more than on a wide face at this coverage. Only a metal atom that is added, bare or in a complex, may bond to spectators, and not if one of its ligands is their like. Any other bond to one counts as another species, and so as another step. Whether such a layer would form, or last at a process's temperature, isn't tested here. Each reactant and product is at its lowest found, in a cell of its own with the whole layer. But MoI4* was sought by landing the free molecule, so a lower form may lie behind a barrier. A path may pass through such a form, and the values still count from the given one.", "the_layer_alone_in_rev-vdW-DF2": {"copies_by_their_bonds": {"I to 1 Si": 6, "I to 1 Mo and 2 Si": 1}, "it_rebuilds_the_face": "It moves atoms of the slab by up to about 1.0 Å."}, "search": "The learned potential PET-MAD began 36 scans and 80 guesses with the bonds half made, tried tops in 64 further arrangements of the spectators, and refined the lowest.", "known_errors": ["Against 15 barriers of small molecules on Ru, Rh, Ir and NiAl, derived from measurements (three are those of functionals that match molecular beams, one of them RPBE), the mean absolute error was 0.41 eV (46% of the mean size) in rev-vdW-DF2, 0.50 (55%) in r²SCAN+rVV10, 0.35 (39%) in optB88-vdW and 0.16 (18%) in RPBE. On average rev-vdW-DF2 put the 7 from the gas 0.56 eV (77%) too low, the 5 splittings on the surface 0.29 eV (31%) too low and the 3 recombinations 0.28 eV (22%) too high. In rev-vdW-DF2, 29 differences between them of over 0.2 eV (0.87 on average) were 58% off, and 86% had the right sign. So rev-vdW-DF2 missed our pass mark (0.2 eV and 25%, with differences under 50% off and 85% right in sign). RPBE met it. Trends between faces are barely tested. No measured case had a halogen, a precursor or a large ligand, or was on Mo or a silicide.", "In all 26 whole reactions that were checked against tabulated enthalpies (of metal halides, carbonyls and RuO₄), all four methods put the way from the gaseous precursor to the film too far uphill, by a mean 1.6 to 1.9 eV a molecule (47% to 57% of the mean size). Their spread doesn't show this error, and how it's shared among the steps is unknown.", "That check is of clean faces. Among spectators only two values were checked, water's binding among O on Ru and CO's barrier to burning among O on Rh (with 0.44 of a layer, against the measured 0.5), and the mean absolute error was 0.18 eV (20% of the mean size) in rev-vdW-DF2, 0.33 (37%) in r²SCAN+rVV10, 0.18 (21%) in optB88-vdW and 0.27 (30%) in RPBE. These are too few for a pass.", "A lower arrangement may exist. A fragment that is no step's reactant has seldom had such a start.", "Of 161 random states and tops on covered faces, a search twice as long from another seed found one lower by over 0.1 eV for 29 (18%), by 1.12 eV at most, and only a higher one for 25. It found one for 1 of the 2 that had none.", "In 14 random cases with no spin in the narrower cells, VASP's r²SCAN+rVV10 gave the saddles' heights over their two ends within 0.008 eV of this program's on average (1.0% of their mean size), and 0.04 eV at worst."], "outcome": "Its barrier is unknown, which doesn't show that the step is slow. The search with the potential found no path from these reactants to these products. That may mean that the layer leaves it no room or reacts with it, or only that the search failed.", "notes": ["On the clean face's lowest proposed path DFT found no saddle, as it only falls towards the products, so there is no top to compare.", "MoI4* is bound differently on the clean face (Mo to 1 Mo and 2 Si; I to 1 Si (×4)), so the two faces' values are of unlike states."], "doubts": ["Some of these results are doubtful; see the notes after them."], "notes_on_the_results": {"doubts": ["MoI4*, with the layer, moves an atom of the slab by about 0.99 Å, so it doesn't simply lie on the face as that was cut.", "In rev-vdW-DF2 1 of 6 starts of MoI4* didn't stay as they were. The lowest of those moved an atom of the surface by 1.8 Å, 0.83 eV above the given state.", "In rev-vdW-DF2 2 of 5 starts of MoI4* on the clean face didn't stay as they were. The lowest of those became MoI2* + 2 I*, 1.99 eV below the given state, which may be short-lived.", "On PET-MAD 25 of 112 starts of MoI4* on the clean face broke up, so it may split as it lands. Its state is only the lowest that stayed whole.", "I*, with the layer, moves an atom of the slab by about 0.89 Å, so it doesn't simply lie on the face as that was cut."]}, "run_times": ["a search for a fragment's layers with the learned potential PET-MAD (102 atoms): 2,400 s on 16 vCPUs (AMD EPYC).", "anneals by molecular dynamics, and relaxations with a learned potential, and not DFT (91 atoms): 99 s on one shared H100.", "relaxations with a learned potential, and not DFT (91 atoms): 2 s on one shared H100.", "rev-vdW-DF2 relaxation of a slab in our DFT code, 4 runs (91 atoms): 82 to 114 s each on 16 vCPUs (AMD EPYC).", "rev-vdW-DF2 single point on a slab in our DFT code, with a search for lower electronic states (91 atoms): 299 s on 16 vCPUs (AMD EPYC).", "a search for a fragment's poses with the learned potential PET-MAD (89 atoms): 1,385 s on 16 vCPUs (AMD EPYC).", "a search for a step's saddles with the learned potential PET-MAD, 2 runs (89 to 96 atoms): 1,209 to 2,421 s each on 16 vCPUs (AMD EPYC, Intel Xeon).", "a search for a fragment's poses among spectators with the learned potential PET-MAD (96 atoms): 1,388 s on 16 vCPUs (Intel Xeon)."]}